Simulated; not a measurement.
{"formula": "SiC", "space_group": "P6_3mc", "property": "surface energy and band edges", "of": {"face": "(1 1 -2 0)", "termination": "SiC, with SiC at 1.54 Å beneath it as cut"}, "method": {"name": "r²SCAN on a slab, with HSE06 for the band edges that are marked so", "program": "dft", "known_error": "In our tests on ten faces, ionisation energies were on average 0.4 eV off in HSE06 and 0.8 in r²SCAN, and up to 1.1 and 1.7 too low (MgO), and seven faces' affinities 0.3 and 0.4 eV off on average, and up to 0.9 and 1.2; the surface energy is untested."}, "notes": ["The band edges are the crystal's own, and leave out the face's states in the gap.", "The cut breaks 14.9 Si–C (1.88 to 1.89 Å) bonds per nm², for the two new faces together.", "The slab is bare and stoichiometric. A learned potential (PET-OMat) chose its cut and starting positions, from which r²SCAN relaxed it, with its middle held. A reconstruction may have been missed.", "The remaining notes are on the crystal's structure and ground state.", "The gap in r²SCAN is typically 20 to 30% too narrow, by our tests."], "caution": "Some of these results are doubtful; see the notes after them.", "structure": {"cell": {"a": 3.079, "c": 15.106}, "sites": [["Si", "2a", 0, 0, 0], ["Si", "2b", "1/3", "2/3", 0.1668], ["Si", "2b", "1/3", "2/3", 0.8333], ["C", "2a", 0, 0, 0.3746], ["C", "2b", "1/3", "2/3", 0.0418], ["C", "2b", "1/3", "2/3", 0.7083]], "relaxed_in": "r²SCAN", "starting_structure": "a measured one from the Crystallography Open Database", "slab": {"atoms": 132, "thickness_A": 16.9, "surface_cell": {"a": 5.33, "b": 15.11, "gamma": 90.0}}}, "values": {"surface_energy_J_per_m2": 3.09, "ionisation_energy_eV": 6.12, "electron_affinity_eV": 3.73, "ionisation_energy_hse06_eV": 6.49, "electron_affinity_hse06_eV": 3.57, "gap_at_face_eV": 1.11, "filled_surface_states_above_valence_top_eV": 0.42, "empty_surface_states_below_conduction_bottom_eV": 0.85, "tensile_surface_stress_averaged_over_directions_N_per_m": -1.2, "outer_atoms_move_out_from_slab_middle_A": {"Si": -0.24, "C": -0.02}}, "measured": ["Measured on SiC (6H, P63mc): electron affinity 3.45 eV.", "Measured on SiC (6H, P63mc): electron affinity 3.3 eV.", "Measured on SiC (cubic, F-43m): ionisation energy 7 eV (photoemission threshold).", "Measured on SiC (phase not stated): ionisation energy 6.5 eV (approximate value).", "Measured on SiC (hexagonal, P63mc): mean surface energy 3 J/m²."], "ground_state": {"method": "r²SCAN", "program": "dft", "energy_above_hull_meV_per_atom": 0, "magnetic_order": "none"}, "notes_on_the_results": {"notes": ["Those states suggest that broken Si–C bonds are left dangling, and a face that rebonds can have a far lower energy and other band edges.", "The remaining notes are on the crystal's structure and ground state.", "One structure of this formula that might lie lower, SiC (a second form in space group R3m, with 98 atoms in its primitive cell), went uncalculated, so the energy above the hull may be too low."]}, "run_times": {"this_property": ["The learned potential PET-OMat, screening and relaxations of candidate slabs, 5 runs: from 42 s (at most 128 atoms, 1 face) to 7.5 min (at most 128 atoms, 12 faces) on 16 vCPUs, summing to 14 min.", "r²SCAN relaxation in a fixed cell, 8 runs (cell with vacuum): from 1.7 min (84 atoms, 8 k-points, 4 steps) to 12 min (144 atoms, 18 k-points, 4 steps) on 16 vCPUs, summing to 44 min.", "r²SCAN single point, 16 runs: from 12 s (24 atoms, 324 k-points, cell with vacuum) to 23 min (144 atoms, 36 k-points, cell with vacuum) on 16 vCPUs, summing to 54 min.", "r²SCAN single point, 7 runs: from 3 s (12 atoms, 98 k-points) to 36 s (24 atoms, 80 k-points) on 4 vCPUs (AMD EPYC), summing to 2.3 min.", "r²SCAN single point with band energies, 2 runs (cell with vacuum): 5.0 min (132 atoms, 12 k-points, bands at 18 k-points) and 12 min (144 atoms, 36 k-points, bands at 14 k-points) on 16 vCPUs (AMD EPYC).", "r²SCAN single point with band energies, 2 runs (12 atoms, bands at 1 k-point): 4 s (128 k-points) and 4 s (98 k-points) on 4 vCPUs (AMD EPYC).", "HSE06 single point, 3 runs: from 20 s (12 atoms, 128 k-points) to 31 min (84 atoms, 8 k-points, cell with vacuum) on 16 vCPUs, summing to 38 min.", "HSE06 single point, unfinished (96 atoms, 8 k-points, cell with vacuum): 5.0 h on 16 vCPUs (AMD EPYC).", "Together these used 125 vCPU-hours.", "These runs were for 6 cuts of its faces together."]}}